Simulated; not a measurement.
{"formula": "Cd4TeSeS2", "space_group": "I-42m", "property": "point defect", "of": {"defect": "Li on Cd's site"}, "method": {"name": "DD-RSH-CAM supercell at one k-point, with the atoms held where r²SCAN+rVV10 left them after a search in PBEsol, and corrected for its size", "program": "VASP 6.6.1, with our DFT code for the band gap and the permittivities, and pydefect 0.10.1 for the correction", "known_error": "Four deep acceptors' levels were 0.4 to 1.2 eV deeper than measured."}, "notes": ["Charges from +1 to −1 were calculated, in a supercell of 48 atoms whose images lie 11.4 Å apart. There, at one mean-value k-point, away from Γ, VASP relaxed ten defect structures with PBEsol, and then, with r²SCAN+rVV10, the best at each charge that the defect held. A relaxation stops, often at its first step in the second functional, once it is predicted to gain under 4 meV more in the first or 8 meV in the second, and that gain is counted. One that runs out of steps may have up to 50 meV left. The size correction (after Kumagai and Oba) uses a static permittivity of 9.8.", "This Li has no valence electron left to give once the defect's charge is −1, so at +1 the further holes are on the host's atoms. Only the nearest neighbours are listed, so longer bonds may be left out.", "The remaining notes are on the crystal's structure and ground state.", "Without spin–orbit coupling, a narrow gap in r²SCAN+rVV10 of a compound of Sb, Te, Hg or Tl can be too wide as well as too narrow.", "With spin–orbit coupling a gap in r²SCAN+rVV10 is usually too narrow, so it needn't be nearer the real one than the gap without."], "caution": "Some of these results are doubtful; see the notes after them.", "structure": {"cell": {"a": 6.09, "c": 12.104}, "sites": [["Cd", "8i", 0.2392, 0.2392, 0.3644], ["Te", "2a", 0, 0, 0], ["Se", "2b", 0, 0, 0.5], ["S", "4d", 0, 0.5, 0.25]], "relaxed_in": "r²SCAN+rVV10", "starting_structure": "a calculated one from the Alexandria database"}, "values": {"host_band_gap_eV": 2.03, "stable_charges": [1, -1], "further_charges_may_be_stable": true, "transition_levels": [{"charges": "+1/-1", "above_valence_band_eV": 0.3, "below_conduction_band_eV": 1.73}]}, "ground_state": {"method": "r²SCAN+rVV10", "program": "our DFT code", "energy_above_hull_meV_per_atom": 24, "magnetic_order": "none"}, "notes_on_the_results": {"notes": ["VASP then ran DD-RSH-CAM on three of the defect's structures and on the perfect cell, with the atoms held. Those are the states that were stable in r²SCAN or might become so, and the hybrid hasn't tested any other charge. The valence-band top is the perfect cell's highest level, moved by r²SCAN's step from its k-point to the true top, and the gap of 2.0 eV is DD-RSH-CAM's by our DFT code. These values leave out spin–orbit coupling, which narrows the ground state's gap by 0.14 eV. DD-RSH-CAM's share of exact exchange falls from 100% at short range to 16% at long range, which is the inverse of the crystal's electronic permittivity, and is half way between at 0.4 Å.", "As the Fermi level rises through the gap, the defect's charge goes from +1 to −1. (+1/−1) lies 0.30 eV above the valence-band top and 1.73 eV below the conduction-band bottom. It takes more than one electron at once (negative U), and there the charge 0 lies 0.21 eV higher by a hydrogen-like estimate.", "Counting from the valence-band top, the study from r²SCAN+rVV10's energies, in HSE06's gap of 1.6 eV, has (0/−1) shallow, about 0.092 eV from the valence-band top by a hydrogen-like model.", "At a charge of −1, it has 2 S at 2.46 Å, 1 Se at 2.54 Å and 1 Te at 2.73 Å, where Cd had 2 S at 2.56 Å, 1 Se at 2.63 Å and 1 Te at 2.78 Å. At a charge of +1, it has 2 S at 2.36 to 2.39 Å, 1 Se at 2.39 Å and 1 Te at 2.59 Å, where Cd had 2 S at 2.56 Å, 1 Se at 2.63 Å and 1 Te at 2.78 Å, and lies 0.4 Å off the site, and 2 S atoms have moved 1.1 to 1.2 Å off their sites, and two S have formed a bond of 2.12 Å.", "In DD-RSH-CAM some of the charge is in a band at a charge of 0, so that state is left out.", "These further numbers aren't settled. A state at a charge of 0 isn't counted, since some of the charge is in a band. If it is counted, then by DD-RSH-CAM's own states, at +1, 0 and −1, (+1/0) lies 0.21 eV above the valence-band top, and (0/−1) lies 0.39 eV above the valence-band top. The energy of so spread a hole depends on the cell. At its one k-point, the perfect crystal's highest filled level lies 0.08 eV below the valence-band top, and the hole gains up to 0.26 eV by exchange with itself.", "A charge of 0 came out stable in r²SCAN, and here its energy is only an estimate, so the level that skips it may be false."]}, "run_times": {"this_property": ["Our DFT code, r²SCAN DFPT permittivity and Born charges with their ground state (8 atoms, 5×5×5 k-mesh, 8×8×8 k-mesh for the density and further k-points of its own for the field's response): 65 s on 16 vCPUs (AMD EPYC).", "Our DFT code, RPA@r²SCAN dielectric matrix at one q-point with its ground state (8 atoms, 4 k-points, 936 empty bands, 150 eV screening cutoff): 24 s on 16 vCPUs (AMD EPYC).", "Our DFT code, DD-RSH-CAM single point (8 atoms, 75 k-points): 53 s on 16 vCPUs (AMD EPYC).", "Our DFT code, r²SCAN single point, 2 runs (8 atoms): 6 s (75 k-points) and 24 s (200 k-points) on 4 vCPUs.", "Our DFT code, r²SCAN single point with band energies, 3 runs (8 atoms, 75 k-points): from 10 s (bands at 4 k-points) to 15 s (bands at 3 k-points) on 4 vCPUs (Intel Xeon), summing to 36 s.", "Our DFT code, HSE06 single point (8 atoms, 75 k-points): 44 s on 16 vCPUs (AMD EPYC).", "Our DFT code, r²SCAN DFPT Γ-point phonons, permittivity and Born charges with their ground state (8 atoms, 5×5×5 k-mesh, 8×8×8 k-mesh for the density and further k-points of its own for the field's response): 2.3 min on 16 vCPUs (AMD EPYC).", "pydefect, finite-size charge corrections, 11 runs: 2 to 3 s each on 4 vCPUs, summing to 31 s.", "Its runs, timed or not, include those on the perfect crystal, and the semilocal search for the defect's structures."]}}